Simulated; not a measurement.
{"formula": "Sc6SeO12", "space_group": "R-3", "property": "electronic permittivity and Born charges", "method": {"name": "HSE06 perturbation theory, with the ions held, on the structure from r²SCAN", "program": "dft", "known_error": "In our tests of HSE06 on 19 crystals without moments, the electronic permittivity was typically 2% from the measured one, and at worst 35% too low."}, "notes": ["The indices and the reflectance, at normal incidence, hold well below the gap and above the vibrations, and the polarisability is by Clausius and Mossotti's relation. A single permittivity is a mean over directions, and the single index and the reflectance follow from the mean electronic permittivity. The principal indices are listed lowest first, and the birefringence is their spread.", "Tensors have x along a and y in the plane of a and b, and a Born tensor is that of the atom at its site's listed position, with a row for each direction of the field. An element's sites are numbered in the structure's order.", "The structure's stability wasn't tested in HSE06.", "The remaining notes are on the crystal's structure and ground state.", "The gap in r²SCAN is typically 20 to 30% too narrow, by our tests."], "structure": {"cell": {"a": 9.091, "c": 8.712}, "sites": [["Sc", "18f", 0.0406, 0.2545, 0.6417], ["Se", "3a", 0, 0, 0], ["O", "18f", 0.0283, 0.2225, 0.3993], ["O", "18f", 0.0399, 0.1841, 0.8875]], "relaxed_in": "r²SCAN", "starting_structure": "a calculated one from the Alexandria database"}, "values": {"electronic_permittivity": 4.14, "refractive_index": 2.03, "principal_refractive_indices": [2.008, 2.048, 2.048], "birefringence": 0.04, "reflectance_below_the_gap": 0.116, "electronic_polarisability_Å3_per_formula_unit": 25.4, "electronic_permittivity_tensor": [[4.19, 0, 0], [0, 4.19, 0], [0, 0, 4.03]], "born_charges_e": [{"site": "Sc", "mean": 3.8, "tensor": [[4.11, 0.2, -0.29], [0.12, 3.54, -0.04], [-0.42, 0.22, 3.76]]}, {"site": "Se", "mean": 5.22, "tensor": [[5.55, -0.14, 0], [0.14, 5.55, 0], [0, 0, 4.56]]}, {"site": "O1", "mean": -2.53, "tensor": [[-2.7, -0.31, -0.13], [-0.27, -2.59, 0.15], [-0.13, 0.05, -2.29]]}, {"site": "O2", "mean": -2.15, "tensor": [[-1.92, 0.32, -0.16], [0.33, -2.29, 0.4], [-0.21, 0.47, -2.23]]}]}, "ground_state": {"method": "r²SCAN", "program": "dft", "energy_above_hull_meV_per_atom": 2, "magnetic_order": "none"}, "run_times": {"this_property": ["HSE06 single point (19 atoms, 3×3×3 k-mesh): 7 s on 16 vCPUs (AMD EPYC).", "HSE06 DFPT permittivity and Born charges with their ground state (19 atoms, 3×3×3 k-mesh, further k-points of its own for the field's response): 32 s on 16 vCPUs (AMD EPYC).", "Together these used 10 vCPU-minutes."]}}